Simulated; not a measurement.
{"formula": "Ca5Ge2As", "space_group": "I4/mcm", "property": "orbital make-up of the electronic states", "method": {"name": "r²SCAN, with Löwdin's projections of the states", "program": "our DFT code", "known_error": "In our tests on 61 crystals, our DFT code and VASP agreed within 0.05 eV on a centre and 1 point on a share nine times in ten, but another choice of orbitals often changes a share by 10 to 60% of itself, and typically moves a centre by 0.1 eV, or by 0.3 for an early metal's d and 0.7 for a metal's p."}, "notes": ["Our DFT code projects the states on free atoms' orbitals, made orthogonal by Löwdin's method, and our own script averages over energy, so counts and shares are approximate.", "A shell's centre is the mean energy of the middle 80% of its filled states, over all its element's atoms, and its marks are the means around their 10% and 90% points. Its count includes its share of the bonds, so a formally empty shell has one too.", "Energies are from the valence-band top, and states are counted down to −17 eV. A shell may have gaps between its marks, so its centre is a mean and needn't be a level. Weight in a distant band can pull a mark far out, and the centre too.", "The shares of the highest filled and the lowest empty state are means over any states that are degenerate with them. Those within 0.3 eV can differ, since a flatter band nearby can outweigh that state.", "The rest of the states lies in shells that aren't named, such as most elements' outer s, or in no orbital, as between the atoms. Most metals' empty p shells aren't projected on, so their neighbours' counts and shares take in part of that weight.", "The empty d shell of Ca is projected on for the shares, and not for the counts.", "The d shell of Ca is wide enough to take in part of the neighbours' states, so its weight in the filled states can be too high.", "The remaining notes are on the crystal's structure and ground state.", "r²SCAN can choose the wrong magnetic order, or give one to a crystal that really has none."], "structure": {"cell": {"a": 7.681, "c": 14.415}, "sites": [["Ca", "4c", 0, 0, 0], ["Ca", "16l", 0.1712, 0.6712, 0.1436], ["Ge", "8h", 0.3802, 0.8802, 0], ["As", "4a", 0, 0, 0.25]], "relaxed_in": "r²SCAN", "starting_structure": "a calculated one from the Alexandria database"}, "values": {"filled_shells": {"Ge 4s": {"electrons_per_atom": 1.6, "centre_eV": -8.06, "lower_mark_eV": -9.4, "upper_mark_eV": -5.6}, "Ge 4p": {"electrons_per_atom": 4.1, "centre_eV": -1.76, "lower_mark_eV": -3.8, "upper_mark_eV": -0.6}, "As 4s": {"electrons_per_atom": 1.8, "centre_eV": -10.48, "lower_mark_eV": -10.6, "upper_mark_eV": -9.6}, "As 4p": {"electrons_per_atom": 4.9, "centre_eV": -2.46, "lower_mark_eV": -3.3, "upper_mark_eV": -1.4}}, "shares_within_0.3_eV_of_the_valence_band_top_percent": {"Ca 3d": 46, "Ge 4p": 14, "As 4p": 9, "Ge 4s": 1, "the rest": 30}, "shares_within_0.3_eV_of_the_conduction_band_bottom_percent": {"Ca 3d": 63, "Ge 4p": 5, "As 4p": 2, "Ge 4s": 1, "As 4s": 1, "the rest": 27}, "shares_of_the_highest_filled_state_percent": {"Ca 3d": 42, "Ge 4p": 19, "As 4p": 9, "Ge 4s": 1, "the rest": 30}, "shares_of_the_lowest_empty_state_percent": {"Ca 3d": 75, "Ge 4p": 2, "Ge 4s": 1, "the rest": 22}}, "ground_state": {"method": "r²SCAN", "program": "our DFT code", "energy_above_hull_meV_per_atom": 17, "magnetic_order": "antiferromagnetic"}, "notes_on_the_results": {"notes": ["The remaining notes are on the crystal's structure and ground state.", "Each spin is spread over several atoms or lies between them. The spin density's absolute value adds up to 0.84 μB per formula unit, and the moments within atomic spheres, without their signs, to 0.16. The state that counts as parallel spins has a net moment of 0.97 μB per formula unit."]}, "run_times": {"this_property": ["Our DFT code, r²SCAN single point with density of states, 2 runs (32 atoms, 48 k-points, 245-point k-mesh for the density of states, spin-polarised): 5.7 to 6.9 min each on 16 vCPUs (Intel Xeon).", "Of these, the runs added for the analysis of the shells (methods run: r²SCAN) used 91 vCPU-minutes.", "A calculation may also rest on runs that weren't added for it."]}}